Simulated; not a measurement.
{"formula": "HfNiAl", "space_group": "P-62m", "property": "surface energy and work function", "of": {"face": "(1 0 -1 0)", "termination": "Hf, with Ni at 0.45 Å beneath it as cut"}, "method": {"name": "r²SCAN on a slab", "program": "dft", "known_error": "In our r²SCAN tests, work functions were 0.2 eV too low on average and up to 0.7 (37 faces of 16 crystals), and five elements' mean surface energies within 21% of measurement; compounds' are untested."}, "notes": ["The slab has no spin, so any moment that Ni would take up at the face is left out.", "The surface stress is rough: in our test on one face of a metal, it went from 0.8 to 1.9 N/m with the mesh and the thickness.", "The cut breaks 17.1 Hf–Al (2.90 Å), 17.1 Hf–Hf (3.59 Å), 17.1 Hf–Ni (2.69 Å) and 8.5 Ni–Al (2.61 Å) bonds per nm², for the two new faces together.", "The slab is bare and stoichiometric. A learned potential (PET-OMat) chose its cut and starting positions, from which r²SCAN relaxed it. A reconstruction may have been missed, and no other thickness was tried.", "The values leave out spin–orbit coupling."], "structure": {"cell": {"a": 6.837, "c": 3.43}, "sites": [["Hf", "3f", 0.4084, 0, 0], ["Ni", "1a", 0, 0, 0], ["Ni", "2d", "1/3", "2/3", 0.5], ["Al", "3g", 0.7504, 0, 0.5]], "relaxed_in": "r²SCAN", "starting_structure": "a calculated one from the Materials Project", "slab": {"atoms": 27, "thickness_A": 17.8, "surface_cell": {"a": 3.43, "b": 6.84, "gamma": 90.0}}}, "values": {"surface_energy_J_per_m2": 2.43, "work_function_eV": 3.94, "tensile_surface_stress_averaged_over_directions_N_per_m": 2.2, "outer_atoms_move_out_from_slab_middle_A": {"Hf": -0.14}}, "ground_state": {"method": "r²SCAN", "program": "dft", "energy_above_hull_meV_per_atom": 0, "magnetic_order": "none"}, "run_times": {"this_property": ["The learned potential PET-OMat, first guess at the structure, which DFT may not use (9 atoms): 13 s on 4 vCPUs (AMD EPYC).", "The learned potential PET-OMat, screening and relaxations of candidate slabs, 3 runs (at most 112 atoms): from 23 s (1 face) to 4.8 min (10 faces) on 16 vCPUs (AMD EPYC), summing to 7.1 min.", "r²SCAN relaxation in a fixed cell, 3 runs (cell with vacuum): from 27 s (27 atoms, 36 k-points, 5 steps) to 1.8 min (45 atoms, 25 k-points, 7 steps) on 16 vCPUs (AMD EPYC), summing to 3.0 min.", "r²SCAN single point, 3 runs (cell with vacuum): from 22 s (27 atoms, 64 k-points) to 90 s (45 atoms, 64 k-points) on 16 vCPUs (AMD EPYC), summing to 2.9 min.", "r²SCAN single point, 3 runs (9 atoms): from 26 s (1,216 k-points) to 2.2 min (1,728 k-points) on 4 vCPUs (AMD EPYC), summing to 4.3 min.", "Together these used 3.8 vCPU-hours.", "These runs were for 3 cuts of its faces together."]}}